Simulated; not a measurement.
{"formula": "CuTeF6", "space_group": "C2/c", "property": "relaxed structure and formation energy", "method": {"name": "r²SCAN", "program": "our DFT code", "known_error": "On oxides and halides in our tests, it missed measured formation enthalpies by 0.07 eV per atom and volumes by 1% on average. Its competing phases and elements may have used any of our builds. Put on one zero, their energies agreed within 0.13 meV per atom in nine of ten, but about one magnetic run in fifty ended in another state."}, "notes": ["A learned potential took the relaxation's first steps, and DFT finished it. No distortion of lower symmetry was looked for, except any that an order of spins or orbitals brings, so the crystal may be unstable against one.", "The values with spin–orbit coupling rest on a further run, with no atom moved and the spins started along c. All the others leave it out. In our tests on six compounds, our DFT code and VASP differed by 0.01 eV per atom on average in the coupling's effect on the formation energy.", "The hull is built from a list of measured and predicted phases of these elements, in the same method. Most of those were relaxed by a learned potential and then loosely by DFT, which in a few left the potential's cell as it was.", "In our tests the cohesive energies of 22 transition metals missed by 0.4 eV per atom on average, and a compound carries its elements' errors in proportion.", "A label such as F1 counts that element's sites, in the structure's order.", "The formation energy is relative to fcc Cu, trigonal Te and F₂ molecules.", "Our list of phases has no other structure of this formula, so none was compared.", "r²SCAN can choose the wrong magnetic order, or give one to a crystal that really has none."], "caution": "Some of these results are doubtful; see the notes after them.", "structure": {"cell": {"a": 5.2, "b": 8.773, "c": 9.82, "beta": 93.95}, "sites": [["Cu", "4e", 0, 0.3294, 0.25], ["Te", "4a", 0, 0, 0], ["F", "8f", 0.1331, 0.1719, 0.3738], ["F", "8f", 0.1632, 0.4822, 0.3705], ["F", "8f", 0.1691, 0.1544, 0.8802]], "relaxed_in": "r²SCAN", "before_relaxation": {"source": "a calculated one from the Alexandria database", "space_group": "P-31c", "cell": {"a": 5.296, "c": 9.879}, "sites": [["Cu", "2c", "1/3", "2/3", 0.25], ["Te", "2b", 0, 0, 0], ["F", "12i", 0.0479, 0.3363, 0.1225]]}}, "values": {"formation_energy_eV_per_atom": -1.958, "energy_above_hull_meV_per_atom": 123, "cohesive_energy_eV_per_atom": 3.39, "band_gap_eV": 0.67, "gap_is_direct": false, "least_direct_gap_eV": 0.84, "density_g_per_cm3": 4.53, "volume_Å3_per_atom": 13.97, "magnetic_order": "antiferromagnetic", "kind_of_order_is_decided_in_this_method": true, "net_moment_μB_per_formula_unit": 0.0, "formation_energy_with_spin_orbit_eV_per_atom": -1.948, "band_gap_with_spin_orbit_eV": 0.65, "dimensions_of_bonding": 3, "is_polar": false, "nearest_neighbours_Å": {"Cu–F": 1.94, "Te–F": 2.03}, "neighbours": {"Cu": "6 F (4 at 1.94 and 2 at 2.22 Å) [CuF₆ octahedron, uneven bonds, angles 86 to 99°]", "Te": "6 F (2 at 2.03 and 4 at 2.10 Å) [TeF₆ octahedron]", "F1": "1 Cu at 1.94 Å and 1 Te at 2.10 Å (Cu–F–Te 140°)", "F2": "1 Cu at 1.94 Å and 1 Te at 2.10 Å (Cu–F–Te 137°)", "F3": "1 Te at 2.03 Å and 1 Cu at 2.22 Å (Te–F–Cu 139°)"}, "lowest_mixture_of_other_formulas": [{"formula": "TeF4", "space_group": "P2_12_12_1", "share_of_atoms": 0.625, "formation_energy_eV_per_atom": -2.231, "structure_is_from": "the Materials Project"}, {"formula": "CuF2", "space_group": "P2_1/c", "share_of_atoms": 0.375, "formation_energy_eV_per_atom": -1.833, "structure_is_from": "the Materials Project"}], "energy_above_that_mixture_meV_per_atom": 123}, "notes_on_the_results": {"notes": ["The crystal's relaxation began in space group P-31c with 16 atoms in the primitive cell, and didn't keep that symmetry.", "Through its 6 F, Cu shares corners with 6 Te. Through its 6 F, Te shares corners with 6 Cu.", "Against the structure on which the magnetic orders were first compared, the lowest one's relaxation strains the crystal by up to 4.2% and shifts atoms by up to 0.11 Å.", "The band gap is indirect, from the zone-boundary point k = (0.5, 0.5, 0) to the zone-boundary point k = (0, 0, 0.5). The least direct gap lies at a point near k = (0.4, 0.25, −0.11). Here k is in the reciprocal axes of the conventional cell.", "Without a U, the gap in r²SCAN of a compound with moments on an open d shell can be several times too narrow."]}, "run_times": {"relaxation_and_ground_state": ["The learned potential PET-MAD, first guess at the structure, which DFT may not use (16 atoms): 11 s on 4 vCPUs (AMD EPYC).", "Our DFT code, r²SCAN single point, 8 runs (16 atoms): from 7 s (108 k-points, light settings) to 22 s (108 k-points, spin-polarised, light settings) on 4 vCPUs (AMD EPYC), summing to 1.9 min.", "Our DFT code, r²SCAN single point, 13 runs (spin-polarised): from 10 s (32 atoms, 48 k-points, light settings) to 77 s (32 atoms, 112 k-points) on 16 vCPUs (AMD EPYC), summing to 6.0 min.", "Our DFT code, r²SCAN relaxation, 4 runs (spin-polarised): from 19 s (16 atoms, 196 k-points, 7 steps) to 2.2 min (32 atoms, 96 k-points, 15 steps) on 16 vCPUs (AMD EPYC), summing to 3.9 min.", "Our DFT code, r²SCAN single point with band energies, 3 runs (16 atoms, spin-polarised): from 17 s (60 k-points, bands at 14 k-points) to 79 s (196 k-points, bands at 305 k-points) on 16 vCPUs (AMD EPYC), summing to 2.5 min.", "Our DFT code, r²SCAN+SOC single point with band energies (16 atoms, 60 k-points, bands at 14 k-points): 34 s on 16 vCPUs (AMD EPYC).", "Together these used 3.6 vCPU-hours."]}}